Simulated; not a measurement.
{"formula": "RbPSe6", "space_group": "Pca2_1", "property": "Bader charges", "method": {"name": "r²SCAN+rVV10, with Bader's analysis of the density", "program": "our DFT code", "known_error": "In our tests on over 100 crystals, our DFT code's and VASP's mean charges of an element differed by 0.01 e in the median, and by about 0.3 e at most, in perchlorates, where our DFT code's match a calculation with all the electrons."}, "notes": ["Sites are numbered by element in the order of the structure's list, and are given only where an element's atoms differ by 0.05 e or more.", "A Bader charge is not an oxidation state: in a salt it's usually smaller, and in an alloy it also counts how the atoms share the space.", "Our own script averages the atoms' charges, and gives any maximum of the density on a bond between two like atoms of a non-metal or metalloid to those atoms.", "The remaining notes are on the crystal's structure and ground state.", "The gap in r²SCAN+rVV10 is typically 20 to 30% too narrow, by our tests."], "structure": {"cell": {"a": 11.792, "b": 6.852, "c": 11.414}, "sites": [["Rb", "4a", 0.1317, 0.185, 0], ["P", "4a", 0.1659, 0.7714, 0.3091], ["Se", "4a", 0.0833, 0.6735, 0.1348], ["Se", "4a", 0.1051, 0.2559, 0.6889], ["Se", "4a", 0.1246, 0.0749, 0.3384], ["Se", "4a", 0.1297, 0.9327, 0.6098], ["Se", "4a", 0.1354, 0.5629, 0.4477], ["Se", "4a", 0.1456, 0.7352, 0.7798]], "relaxed_in": "r²SCAN+rVV10", "starting_structure": "a measured one from the Crystallography Open Database"}, "values": {"mean_charges_e": {"Rb": 0.83, "P": 0.48, "Se": -0.22}, "charges_of_unlike_sites_e": {"Se1": -0.17, "Se2": -0.08, "Se3": -0.46, "Se4": -0.01, "Se5": -0.45, "Se6": -0.15}, "mean_basin_volumes_Å3": {"Rb": 28.2, "P": 14.9, "Se": 31.2}}, "ground_state": {"method": "r²SCAN+rVV10", "program": "our DFT code", "energy_above_hull_meV_per_atom": 0, "magnetic_order": "none"}, "run_times": {"this_property": ["Our DFT code, r²SCAN+rVV10 single point with Bader charges (32 atoms, 54 k-points): 71 s on 16 vCPUs (AMD EPYC)."]}}